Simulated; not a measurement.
{"formula": "GaV2O5", "space_group": "P-1", "property": "magnetic ground state among collinear orders", "method": {"name": "r²SCAN", "program": "dft", "known_error": "On insulators without a U in our tests, it told rightly whether a magnet has a net moment or is an antiferromagnet in 124 of 135, missed measured ordered moments by 0.4 μB on average, and gave an order to 9 of 22 that really have none. Its competing phases and elements may have used any of our builds. Put on one zero, their energies agreed within 0.13 meV per atom in nine of ten, but about one magnetic run in fifty ended in another state."}, "notes": ["The moments are spins alone, and a site's is that within a sphere whose radius is about 0.4 of its atom's shortest bond.", "A label such as V1 counts that element's sites, in the structure's order."], "caution": "Some of these results are doubtful; see the notes after them.", "values": {"magnetic_order": "antiferromagnetic", "kind_of_order_is_decided_in_this_method": true, "net_moment_μB_per_formula_unit": 0.0, "site_moments_μB": {"V1": [1.55, -1.55], "V2": [1.56, -1.56], "V3": [1.04, -1.04], "V4": [1.05, -1.05], "V5": [1.3, -1.3], "V6": [1.04, -1.04], "V7": [1.04, -1.04], "O1": [0.07, -0.07], "O4": [0.07, -0.07], "O6": [0.05, -0.05], "O7": [0.12, -0.12], "O9": [0.12, -0.12], "O12": [0.07, -0.07], "O15": [0.07, -0.07]}, "list_of_orders": [{"order": "the ground state's order (spins opposed in all of the V7–V7 pairs at 2.97 Å, none of the V3–V7 pairs at 2.99 Å, none of the V1–V2 pairs at 2.99 Å, none of the V5–V5 pairs at 3.17 Å, none of the V2–V6 pairs at 3.44 Å, none of the V2–V4 pairs at 3.44 Å and all of the V3–V7 pairs at 4.22 Å)", "energy_meV_per_magnetic_atom": -5.8}, {"order": "parallel spins", "energy_meV_per_magnetic_atom": 0}, {"order": "spins opposed in all of the V7–V7 pairs at 2.97 Å, all of the V3–V7 pairs at 2.99 Å, none of the V1–V2 pairs at 2.99 Å, all of the V5–V5 pairs at 3.17 Å, none of the V2–V6 pairs at 3.44 Å, none of the V2–V4 pairs at 3.44 Å and none of the V3–V7 pairs at 4.22 Å", "energy_meV_per_magnetic_atom": 26}]}, "structure": {"cell": {"a": 5.992, "b": 8.985, "c": 9.774, "alpha": 94.9, "beta": 107.94, "gamma": 99.59}, "sites": [["Ga", "2i", 0.0596, 0.6888, 0.2755], ["Ga", "2i", 0.21, 0.6187, 0.6129], ["Ga", "2i", 0.4395, 0.3114, 0.7236], ["V", "1a", 0, 0, 0], ["V", "1d", 0.5, 0, 0], ["V", "2i", 0.0671, 0.9701, 0.6509], ["V", "2i", 0.1368, 0.646, 0.9484], ["V", "2i", 0.2874, 0.3787, 0.3851], ["V", "2i", 0.3666, 0.3529, 0.0521], ["V", "2i", 0.4327, 0.0303, 0.3498], ["O", "2i", 0.0075, 0.2406, 0.3903], ["O", "2i", 0.0601, 0.3998, 0.9182], ["O", "2i", 0.0833, 0.5438, 0.4001], ["O", "2i", 0.115, 0.0224, 0.2179], ["O", "2i", 0.1465, 0.1981, 0.6934], ["O", "2i", 0.1873, 0.3781, 0.1843], ["O", "2i", 0.2056, 0.8466, 0.9886], ["O", "2i", 0.2496, -0.0002, 0.4992], ["O", "2i", 0.2919, 0.1514, 0.0105], ["O", "2i", 0.3161, 0.6259, 0.8179], ["O", "2i", 0.3539, 0.8013, 0.3069], ["O", "2i", 0.3854, 0.978, 0.7819], ["O", "2i", 0.4117, 0.4585, 0.6003], ["O", "2i", 0.4413, 0.6002, 0.0826], ["O", "2i", 0.4956, 0.7595, 0.6091]], "relaxed_in": "r²SCAN", "starting_structure": "a calculated one from the Materials Project"}, "ground_state": {"method": "r²SCAN", "program": "dft", "energy_above_hull_meV_per_atom": 11}, "notes_on_the_results": {"notes": ["By their coarse meshes of k-points, the list's energies can be several meV off.", "Spins are opposed in all of the V7–V7 pairs at 2.92 Å and in all of the V3–V3 pairs at 2.93 Å. The spins form (0 1 −1) layers 2.1 to 2.6 Å apart, three up and three down. The pairs that O bridges at over 140° are V–O–V at 4.18 Å (180°) and 4.20 Å (180°), all opposed.", "This is the lowest state found from 50 collinear starts. The list's distances and energies, per V, are from rougher runs with fewer k-points, on the structure relaxed from parallel spins. With the two compared states relaxed and with the full k-points, this state lies 7.5 meV per V below parallel spins. The list leaves out further states, from +26 up.", "Without a U, the gap in r²SCAN of a compound with moments on an open d shell can be several times too narrow."]}}